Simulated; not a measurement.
{"formula": "CaLaCo", "space_group": "P-3m1", "property": "Bader charges", "method": {"name": "r²SCAN, with Bader's analysis of the density", "program": "our DFT code", "known_error": "In our tests on over 100 crystals, our DFT code's and VASP's mean charges of an element differed by 0.01 e in the median, and by about 0.3 e at most, in perchlorates, where our DFT code's match a calculation with all the electrons."}, "notes": ["A Bader charge is not an oxidation state: in a salt it's usually smaller, and in an alloy it also counts how the atoms share the space.", "Our own script averages the atoms' charges, and gives any maximum of the density on a bond between two like atoms of a non-metal or metalloid to those atoms.", "The remaining notes are on the crystal's structure and ground state.", "r²SCAN puts the magnetic metals Cr, Fe and Co too low in energy beside many of their compounds, so one that has been made can seem unstable, most of all where that element is among its competing phases.", "r²SCAN can give a metal moments that are too large, or that the real one lacks, and can choose the wrong order."], "caution": "Some of these results are doubtful; see the notes after them.", "values": {"mean_charges_e": null}, "structure": {"cell": {"a": 4.006, "c": 13.945}, "sites": [["Ca", "2d", "1/3", "2/3", 0.1155], ["La", "2c", 0, 0, 0.3571], ["Co", "2d", "1/3", "2/3", 0.4972]], "relaxed_in": "r²SCAN", "starting_structure": "a guess, made by putting other elements into another crystal's structure, and relaxing or resizing it with learned potentials"}, "ground_state": {"method": "r²SCAN", "program": "our DFT code", "energy_above_hull_meV_per_atom": 20, "magnetic_order": "antiferromagnetic"}, "notes_on_the_results": {"notes": ["A run for this analysis departs from the ground state's: a moment differs by 0.18 μB. So one of the two isn't converged, or they are in different states. For that reason its figures, which follow, don't count as the crystal's values.", "Bader charges, in e, as each element's mean: Ca +0.09, La +0.79 and Co −0.86.", "The density has maxima away from the nuclei, whose 0.02 electrons per formula unit belong to no atom.", "The atoms' regions have mean volumes, in Å³, of: Ca 42.7, La 34.9 and Co 19.0.", "The remaining notes are on the crystal's structure and ground state.", "In its magnetic order, a distortion shifts atoms by up to 0.04 Å, which is averaged out in the structure that is given."]}, "run_times": {"this_property": ["Our DFT code, r²SCAN single point with Bader charges (24 atoms, 144 k-points, spin-polarised): 14 min on 16 vCPUs (AMD EPYC)."]}}